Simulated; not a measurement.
{"formula": "Rb2SrCdP2", "space_group": "Pmc2_1", "property": "band gap", "method": {"name": "HSE06, without phonons or spin–orbit coupling, but for the values that name the coupling", "program": "dft", "known_error": "In our tests on 150 semiconductors to which it gave 1 to 4 eV, HSE06 missed the measured gap by 0.3 eV on average, and was up to about 1 eV too narrow in ionic ones."}, "values": {"band_gap_eV": 1.26, "gap_type": "direct", "valence_top_at": "Γ", "conduction_bottom_at": "Γ", "least_direct_gap_eV": 1.26, "band_gap_with_spin_orbit_eV": 1.24}, "structure": {"cell": {"a": 4.611, "b": 9.531, "c": 7.694}, "sites": [["Rb", "2a", 0, 0.1643, 0], ["Rb", "2b", 0.5, 0.0785, 0.3162], ["Sr", "2a", 0, 0.4515, 0.3424], ["Cd", "2b", 0.5, 0.3286, 0.6783], ["P", "2a", 0, 0.1988, 0.5866], ["P", "2b", 0.5, 0.4017, 0.0477]], "relaxed_in": "r²SCAN+rVV10", "starting_structure": "a calculated one from the Alexandria database"}, "ground_state": {"method": "r²SCAN+rVV10", "program": "dft", "energy_above_hull_meV_per_atom": 12, "band_gap_eV": 0.97, "magnetic_order": "none"}, "notes_on_the_results": {"notes": ["The gap with spin–orbit coupling is HSE06's, less the 0.02 eV that the coupling takes from the gap in r²SCAN on this structure."]}, "run_times": {"this_property": ["HSE06 single point with band energies (12 atoms, 54 k-points, bands at 4 k-points): 40 s on 16 vCPUs (Intel Xeon).", "r²SCAN single point, 2 runs (12 atoms): 27 s (45 k-points) and 51 s (108 k-points) on 4 vCPUs (Intel Xeon).", "r²SCAN single point with band energies (12 atoms, 45 k-points, bands at 67 k-points): 16 s on 16 vCPUs (Intel Xeon).", "r²SCAN single point with band energies (12 atoms, 45 k-points, bands at 8 k-points): 30 s on 4 vCPUs (Intel Xeon).", "r²SCAN+SOC single point with band energies (12 atoms, 45 k-points, with a search for the band edges over many further k-points): 41 s on 16 vCPUs (AMD EPYC).", "Together these used 33 vCPU-minutes.", "Of these, the runs added for a study of the band edges with spin–orbit coupling (methods run: r²SCAN, r²SCAN+SOC) used 22 vCPU-minutes.", "A calculation may also rest on runs that weren't added for it."]}}